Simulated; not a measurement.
{"material": "amorphous B₀.₅Si₀.₅O₁.₅N₀.₁₇ on GaN", "family": "amorphous insulators on GaN and silicon carbide", "design": {"channel": "GaN", "host": "Si", "guest": "B", "share": 0.5, "nitrogen": 0.1}, "what": "one periodic stack of amorphous B₀.₅Si₀.₅O₁.₅N₀.₁₇ and GaN(0001), with two interfaces", "formula": "Ga120B25H18N129O83Si25", "method": "Quenched from the melt with the learned potential PET-MAD, and partly relaxed in r²SCAN with the channel's inner planes held. The barriers use this stack's line-up, HSE06 edges for the channel, and dielectric-dependent PBE0 edges for the vibrating glass. The channel is two mirrored halves, whose backs are capped with hydrogen and face each other across a gap.", "check_against_measurements": {"summary": "Barriers for holes were compared with 18 photoemission values from three groups, mostly of simple oxides on GaN. A change of insulator within one group's values was 0.63 eV off, against 1.03 eV for predicting no change, but among the metal oxides alone it was hardly better than predicting no change. Barriers for electrons failed the same check (1.6 eV off, no better than no change), and oxynitrides, the interface's own dipole and the other properties are unchecked.", "properties": {"barrier for holes": {"bar": "missed, with an error in a change of 0.63 eV, where 0.5 was allowed and predicting no change gives 1.03", "least_change_taken_as_resolved": "0.65 eV"}}, "failed": {"barrier for electrons": "an error in a change of 1.63 eV, against a bar of 0.50 and 1.60 for predicting no change"}}, "caveats": ["The hybrid's gaps of these glasses can miss those of real films by about 2 eV either way. Silica's is 9.9 eV against a measured 8.9 (Afanas'ev and Stesmans, 2000), and MgO's barriers on GaN are 2.3 eV for holes and 0.1 for electrons, against a measured 1.2 and 2.8 (Supardan and colleagues, 2019)."], "caution": "Some of these results are doubtful; see the notes after them.", "against_photoemission": "This very pair wasn't compared. In the check's SiO₂ on GaN, the barrier for holes is within 0.1 eV of the median of 2 series of measurements (whose values span 1.2 eV). Nitrogen moves the valence edge, and this design may miss by another amount.", "quench_ps": 13.8, "barriers_ev": {"electrons": 3.936, "holes": 1.692}, "r2scan_gap_at_one_k_point_ev": 1.868, "largest_force_left_ev_angstrom": 0.058, "structure_from_learned_potential": {"lattice_angstrom": [[9.567, 5.524, 0.0], [-9.567, 5.524, 0.0], [0.0, 0.0, 47.315]], "sites_fractional": [["Ga", 0.9957, 0.4979, 0.593], ["Ga", 0.1609, 0.8238, 0.5923], ["Ga", 0.9894, 0.9879, 0.5931], ["Ga", 0.1584, 0.3246, 0.5941], ["Ga", 0.3311, 0.6744, 0.5932], ["Ga", 0.3272, 0.1552, 0.5921], ["Ga", 0.5072, 0.5019, 0.5923], ["Ga", 0.6674, 0.8333, 0.5913], ["Ga", 0.5027, 0.9941, 0.5925], ["Ga", 0.6562, 0.3239, 0.5947], ["Ga", 0.8168, 0.6567, 0.5897], ["Ga", 0.8298, 0.1636, 0.5913], ["N", 0.1599, 0.6598, 0.5782], ["N", 0.3332, 0.993, 0.5797], ["N", 0.1614, 0.1577, 0.5807], ["N", 0.3315, 0.4988, 0.5839], ["N", 0.5009, 0.8297, 0.5781], ["N", 0.4913, 0.3265, 0.58], ["N", 0.6612, 0.6677, 0.5761], ["N", 0.8315, 0.001, 0.578], ["N", 0.6655, 0.1664, 0.5789], ["N", 0.8236, 0.4916, 0.5808], ["N", 0.9886, 0.8224, 0.5783], ["N", 0.9967, 0.3315, 0.5795], ["Ga", 0.1657, 0.666, 0.5377], ["Ga", 0.3337, 0.9988, 0.5382], ["Ga", 0.1658, 0.1651, 0.5386], ["Ga", 0.3333, 0.5004, 0.5392], ["Ga", 0.5005, 0.8331, 0.5376], ["Ga", 0.4993, 0.3323, 0.5383], ["Ga", 0.6664, 0.6675, 0.5362], ["Ga", 0.8331, 0.0001, 0.5375], ["Ga", 0.6667, 0.1669, 0.538], ["Ga", 0.8322, 0.4983, 0.5384], ["Ga", 0.9986, 0.8323, 0.5377], ["Ga", 0.9993, 0.3332, 0.5381], ["N", 0.0, 0.5, 0.5246], ["N", 0.1667, 0.8333, 0.5246], ["N", 0.0, 0.0, 0.5246], ["N", 0.1667, 0.3333, 0.5246], ["N", 0.3333, 0.6667, 0.5246], ["N", 0.3333, 0.1667, 0.5246], ["N", 0.5, 0.5, 0.5246], ["N", 0.6667, 0.8333, 0.5246], ["N", 0.5, 0.0, 0.5246], ["N", 0.6667, 0.3333, 0.5246], ["N", 0.8333, 0.6667, 0.5246], ["N", 0.8333, 0.1667, 0.5246], ["Ga", 0.0, 0.5, 0.4832], ["Ga", 0.1667, 0.8333, 0.4832], ["Ga", 0.0, 0.0, 0.4832], ["Ga", 0.1667, 0.3333, 0.4832], ["Ga", 0.3333, 0.6667, 0.4832], ["Ga", 0.3333, 0.1667, 0.4832], ["Ga", 0.5, 0.5, 0.4832], ["Ga", 0.6667, 0.8333, 0.4832], ["Ga", 0.5, 0.0, 0.4832], ["Ga", 0.6667, 0.3333, 0.4832], ["Ga", 0.8333, 0.6667, 0.4832], ["Ga", 0.8333, 0.1667, 0.4832], ["N", 0.1667, 0.6667, 0.4697], ["N", 0.3333, 1.0, 0.4697], ["N", 0.1667, 0.1667, 0.4697], ["N", 0.3333, 0.5, 0.4697], ["N", 0.5, 0.8333, 0.4697], ["N", 0.5, 0.3333, 0.4697], ["N", 0.6667, 0.6667, 0.4697], ["N", 0.8333, 1.0, 0.4697], ["N", 0.6667, 0.1667, 0.4697], ["N", 0.8333, 0.5, 0.4697], ["N", 0.0, 0.8333, 0.4697], ["N", 1.0, 0.3333, 0.4697], ["Ga", 0.1667, 0.6667, 0.4283], ["Ga", 0.3333, 1.0, 0.4283], ["Ga", 0.1667, 0.1667, 0.4283], ["Ga", 0.3333, 0.5, 0.4283], ["Ga", 0.5, 0.8333, 0.4283], ["Ga", 0.5, 0.3333, 0.4283], ["Ga", 0.6667, 0.6667, 0.4283], ["Ga", 0.8333, 1.0, 0.4283], ["Ga", 0.6667, 0.1667, 0.4283], ["Ga", 0.8333, 0.5, 0.4283], ["Ga", 0.0, 0.8333, 0.4283], ["Ga", 1.0, 0.3333, 0.4283], ["N", 0.0, 0.5, 0.4148], ["N", 0.1667, 0.8333, 0.4148], ["N", 0.0, 0.0, 0.4148], ["N", 0.1667, 0.3333, 0.4148], ["N", 0.3333, 0.6667, 0.4148], ["N", 0.3333, 0.1667, 0.4148], ["N", 0.5, 0.5, 0.4148], ["N", 0.6667, 0.8333, 0.4148], ["N", 0.5, 0.0, 0.4148], ["N", 0.6667, 0.3333, 0.4148], ["N", 0.8333, 0.6667, 0.4148], ["N", 0.8333, 0.1667, 0.4148], ["Ga", 0.0, 0.5, 0.3734], ["Ga", 0.1667, 0.8333, 0.3734], ["Ga", 0.0, 0.0, 0.3734], ["Ga", 0.1667, 0.3333, 0.3734], ["Ga", 0.3333, 0.6667, 0.3734], ["Ga", 0.3333, 0.1667, 0.3734], ["Ga", 0.5, 0.5, 0.3734], ["Ga", 0.6667, 0.8333, 0.3734], ["Ga", 0.5, 0.0, 0.3734], ["Ga", 0.6667, 0.3333, 0.3734], ["Ga", 0.8333, 0.6667, 0.3734], ["Ga", 0.8333, 0.1667, 0.3734], ["N", 0.1667, 0.6667, 0.3599], ["N", 0.3333, 1.0, 0.3599], ["N", 0.1667, 0.1667, 0.3599], ["N", 0.3333, 0.5, 0.3599], ["N", 0.5, 0.8333, 0.3599], ["N", 0.5, 0.3333, 0.3599], ["N", 0.6667, 0.6667, 0.3599], ["N", 0.8333, 1.0, 0.3599], ["N", 0.6667, 0.1667, 0.3599], ["N", 0.8333, 0.5, 0.3599], ["N", 0.0, 0.8333, 0.3599], ["N", 1.0, 0.3333, 0.3599], ["H", 0.3333, 1.0, 0.3383], ["H", 0.1667, 0.1667, 0.3383], ["H", 0.3333, 0.5, 0.3383], ["H", 0.5, 0.8333, 0.3383], ["H", 0.6667, 0.6667, 0.3383], ["H", 0.6667, 0.1667, 0.3383], ["H", 0.8333, 0.5, 0.3383], ["H", 0.0, 0.8333, 0.3383], ["H", 1.0, 0.3333, 0.3383], ["Ga", 0.004, 0.494, 0.9957], ["Ga", 0.1687, 0.8324, 0.002], ["Ga", 0.0081, 0.9973, 0.0019], ["Ga", 0.1699, 0.3327, 0.0012], ["Ga", 0.3355, 0.6697, 0.9987], ["Ga", 0.3346, 0.1697, 0.0016], ["Ga", 0.5082, 0.5073, 0.0026], ["Ga", 0.6713, 0.8335, 0.0037], ["Ga", 0.5012, 0.0029, 0.9997], ["Ga", 0.6612, 0.3313, 0.9942], ["Ga", 0.8407, 0.6677, 0.0004], ["Ga", 0.8271, 0.1608, 0.0007], ["N", 0.165, 0.6623, 0.0128], ["N", 0.3318, 0.0018, 0.0142], ["N", 0.1692, 0.1672, 0.0151], ["N", 0.3364, 0.5045, 0.013], ["N", 0.5036, 0.8359, 0.0135], ["N", 0.5031, 0.3356, 0.0134], ["N", 0.6766, 0.6712, 0.0162], ["N", 0.8409, 0.0005, 0.014], ["N", 0.6638, 0.1712, 0.0131], ["N", 0.8341, 0.4938, 0.01], ["N", 0.0039, 0.8291, 0.0157], ["N", 0.9983, 0.3282, 0.0125], ["Ga", 0.1656, 0.665, 0.0543], ["Ga", 0.3329, 0.0003, 0.0552], ["Ga", 0.1673, 0.1668, 0.0556], ["Ga", 0.3338, 0.5012, 0.0547], ["Ga", 0.4997, 0.8337, 0.0548], ["Ga", 0.5017, 0.3334, 0.0546], ["Ga", 0.6686, 0.6674, 0.0562], ["Ga", 0.835, 0.0008, 0.0553], ["Ga", 0.6657, 0.1682, 0.0542], ["Ga", 0.8331, 0.4978, 0.0529], ["Ga", 0.0001, 0.8322, 0.0559], ["Ga", 0.9995, 0.3331, 0.0542], ["N", 0.0, 0.5, 0.0684], ["N", 0.1667, 0.8333, 0.0684], ["N", 0.0, 0.0, 0.0684], ["N", 0.1667, 0.3333, 0.0684], ["N", 0.3333, 0.6667, 0.0684], ["N", 0.3333, 0.1667, 0.0684], ["N", 0.5, 0.5, 0.0684], ["N", 0.6667, 0.8333, 0.0684], ["N", 0.5, 0.0, 0.0684], ["N", 0.6667, 0.3333, 0.0684], ["N", 0.8333, 0.6667, 0.0684], ["N", 0.8333, 0.1667, 0.0684], ["Ga", 0.0, 0.5, 0.1098], ["Ga", 0.1667, 0.8333, 0.1098], ["Ga", 0.0, 0.0, 0.1098], ["Ga", 0.1667, 0.3333, 0.1098], ["Ga", 0.3333, 0.6667, 0.1098], ["Ga", 0.3333, 0.1667, 0.1098], ["Ga", 0.5, 0.5, 0.1098], ["Ga", 0.6667, 0.8333, 0.1098], ["Ga", 0.5, 0.0, 0.1098], ["Ga", 0.6667, 0.3333, 0.1098], ["Ga", 0.8333, 0.6667, 0.1098], ["Ga", 0.8333, 0.1667, 0.1098], ["N", 0.1667, 0.6667, 0.1233], ["N", 0.3333, 1.0, 0.1233], ["N", 0.1667, 0.1667, 0.1233], ["N", 0.3333, 0.5, 0.1233], ["N", 0.5, 0.8333, 0.1233], ["N", 0.5, 0.3333, 0.1233], ["N", 0.6667, 0.6667, 0.1233], ["N", 0.8333, 1.0, 0.1233], ["N", 0.6667, 0.1667, 0.1233], ["N", 0.8333, 0.5, 0.1233], ["N", 0.0, 0.8333, 0.1233], ["N", 1.0, 0.3333, 0.1233], ["Ga", 0.1667, 0.6667, 0.1647], ["Ga", 0.3333, 1.0, 0.1647], ["Ga", 0.1667, 0.1667, 0.1647], ["Ga", 0.3333, 0.5, 0.1647], ["Ga", 0.5, 0.8333, 0.1647], ["Ga", 0.5, 0.3333, 0.1647], ["Ga", 0.6667, 0.6667, 0.1647], ["Ga", 0.8333, 1.0, 0.1647], ["Ga", 0.6667, 0.1667, 0.1647], ["Ga", 0.8333, 0.5, 0.1647], ["Ga", 0.0, 0.8333, 0.1647], ["Ga", 1.0, 0.3333, 0.1647], ["N", 0.0, 0.5, 0.1782], ["N", 0.1667, 0.8333, 0.1782], ["N", 0.0, 0.0, 0.1782], ["N", 0.1667, 0.3333, 0.1782], ["N", 0.3333, 0.6667, 0.1782], ["N", 0.3333, 0.1667, 0.1782], ["N", 0.5, 0.5, 0.1782], ["N", 0.6667, 0.8333, 0.1782], ["N", 0.5, 0.0, 0.1782], ["N", 0.6667, 0.3333, 0.1782], ["N", 0.8333, 0.6667, 0.1782], ["N", 0.8333, 0.1667, 0.1782], ["Ga", 0.0, 0.5, 0.2196], ["Ga", 0.1667, 0.8333, 0.2196], ["Ga", 0.0, 0.0, 0.2196], ["Ga", 0.1667, 0.3333, 0.2196], ["Ga", 0.3333, 0.6667, 0.2196], ["Ga", 0.3333, 0.1667, 0.2196], ["Ga", 0.5, 0.5, 0.2196], ["Ga", 0.6667, 0.8333, 0.2196], ["Ga", 0.5, 0.0, 0.2196], ["Ga", 0.6667, 0.3333, 0.2196], ["Ga", 0.8333, 0.6667, 0.2196], ["Ga", 0.8333, 0.1667, 0.2196], ["N", 0.1667, 0.6667, 0.2331], ["N", 0.3333, 1.0, 0.2331], ["N", 0.1667, 0.1667, 0.2331], ["N", 0.3333, 0.5, 0.2331], ["N", 0.5, 0.8333, 0.2331], ["N", 0.5, 0.3333, 0.2331], ["N", 0.6667, 0.6667, 0.2331], ["N", 0.8333, 1.0, 0.2331], ["N", 0.6667, 0.1667, 0.2331], ["N", 0.8333, 0.5, 0.2331], ["N", 0.0, 0.8333, 0.2331], ["N", 1.0, 0.3333, 0.2331], ["H", 0.3333, 1.0, 0.2546], ["H", 0.1667, 0.1667, 0.2546], ["H", 0.3333, 0.5, 0.2546], ["H", 0.5, 0.8333, 0.2546], ["H", 0.6667, 0.6667, 0.2546], ["H", 0.6667, 0.1667, 0.2546], ["H", 0.8333, 0.5, 0.2546], ["H", 0.0, 0.8333, 0.2546], ["H", 1.0, 0.3333, 0.2546], ["O", 0.19, 0.9927, 0.8733], ["B", 0.6067, 0.4924, 0.6484], ["O", 0.5661, 0.4114, 0.8258], ["O", 0.1038, 0.2799, 0.6309], ["Si", 0.4194, 0.302, 0.8399], ["O", 0.4102, 0.4645, 0.7366], ["Si", 0.7316, 0.9763, 0.9447], ["B", 0.1464, 0.3301, 0.7774], ["B", 0.4628, 0.1444, 0.7115], ["O", 0.6734, 0.9953, 0.6711], ["O", 0.1474, 0.4395, 0.7648], ["O", 0.5997, 0.6674, 0.8263], ["O", 0.9961, 0.5097, 0.6312], ["O", 0.6895, 0.8219, 0.6294], ["B", 0.7399, 0.5628, 0.6958], ["O", 0.7422, 0.6737, 0.7079], ["B", 0.5078, 0.2453, 0.7596], ["O", 0.3118, 0.5413, 0.8789], ["O", 0.8232, 0.355, 0.9276], ["B", 0.7128, 0.3764, 0.9295], ["O", 0.0803, 0.5255, 0.9022], ["O", 0.3497, 0.943, 0.8435], ["O", 0.0032, 0.2769, 0.9156], ["O", 0.6706, 0.5846, 0.7811], ["Si", 0.0751, 0.0772, 0.7554], ["O", 0.4551, 0.3762, 0.9247], ["Si", 0.1714, 0.5533, 0.8736], ["Si", 0.0146, 0.138, 0.9146], ["B", 0.3669, 0.3801, 0.6747], ["O", 0.5127, 0.5112, 0.8776], ["O", 0.7193, 0.792, 0.7568], ["Si", 0.3631, 0.3133, 0.7499], ["B", 0.3654, 0.8267, 0.6503], ["O", 0.0948, 0.2938, 0.8043], ["Si", 0.0332, 0.9277, 0.8842], ["B", 0.4806, 0.313, 0.9469], ["N", 0.2909, 0.5926, 0.7186], ["O", 0.501, 0.0498, 0.721], ["O", 0.0771, 0.0548, 0.7216], ["N", 0.0135, 0.5257, 0.7294], ["Si", 0.1653, 0.5618, 0.7432], ["O", 0.0215, 0.8565, 0.9149], ["O", 0.6713, 0.0062, 0.7523], ["B", 0.6804, 0.0463, 0.6447], ["O", 0.1798, 0.5774, 0.6642], ["O", 0.1093, 0.9721, 0.7731], ["Si", 0.6615, 0.569, 0.8155], ["O", 0.8205, 0.1419, 0.6341], ["O", 0.35, 0.2249, 0.9612], ["O", 0.1587, 0.8124, 0.9576], ["Si", 0.3373, 0.7836, 0.7863], ["Si", 0.758, 0.9454, 0.7684], ["B", 0.5806, 0.9855, 0.8553], ["B", 0.7639, 0.7086, 0.7691], ["O", 0.5679, 0.5574, 0.9665], ["O", 0.3671, 0.8655, 0.9153], ["Si", 0.9897, 0.41, 0.927], ["O", 0.7188, 0.9224, 0.802], ["O", 0.8957, 0.1713, 0.8459], ["B", 0.2702, 0.7999, 0.8413], ["O", 0.261, 0.2559, 0.6858], ["Si", 0.5492, 0.0453, 0.7536], ["N", 0.4271, 0.2153, 0.7329], ["B", 0.2301, 0.2359, 0.9496], ["O", 0.6645, 0.6591, 0.9182], ["O", 0.9228, 0.0531, 0.7646], ["O", 0.4257, 0.9421, 0.7748], ["O", 0.9892, 0.1281, 0.6771], ["O", 0.6101, 0.274, 0.6323], ["O", 0.9972, 0.0533, 0.8855], ["Si", 0.325, 0.8381, 0.9489], ["O", 0.9772, 0.3548, 0.6679], ["O", 0.8172, 0.6328, 0.8281], ["O", 0.7427, 0.0916, 0.9661], ["N", 0.1964, 0.2467, 0.762], ["O", 0.6911, 0.8278, 0.9625], ["O", 0.4745, 0.1717, 0.6828], ["B", 0.0498, 0.4822, 0.6541], ["O", 0.0399, 0.4709, 0.9585], ["N", 0.3863, 0.5085, 0.6858], ["O", 0.5984, 0.2011, 0.7663], ["O", 0.0682, 0.9833, 0.9664], ["B", 0.895, 0.502, 0.7214], ["O", 0.7076, 0.5291, 0.6683], ["O", 0.114, 0.8547, 0.6271], ["Si", 0.0006, 0.3152, 0.8277], ["N", 0.4621, 0.3795, 0.6539], ["Si", 0.1152, 0.1087, 0.6896], ["O", 0.3251, 0.778, 0.6235], ["B", 0.7876, 0.1832, 0.8333], ["O", 0.4436, 0.2149, 0.8661], ["B", 0.3814, 0.4785, 0.8684], ["Si", 0.3199, 0.0661, 0.8525], ["B", 0.8166, 0.8723, 0.6423], ["B", 0.7296, 0.7713, 0.6913], ["O", 0.2425, 0.7487, 0.8145], ["B", 0.3647, 0.5167, 0.716], ["Si", 0.5831, 0.4986, 0.9063], ["O", 0.6267, 0.7988, 0.6981], ["O", 0.5457, 0.8549, 0.8452], ["Si", 0.4763, 0.2318, 0.6518], ["O", 0.3099, 0.1521, 0.8245], ["O", 0.3165, 0.9058, 0.6631], ["O", 0.9037, 0.7543, 0.7716], ["O", 0.6502, 0.1015, 0.8382], ["N", 0.8608, 0.7104, 0.9605], ["O", 0.02, 0.8497, 0.8159], ["O", 0.4341, 0.9822, 0.9639], ["B", 0.922, 0.7623, 0.8355], ["O", 0.3309, 0.1144, 0.6341], ["O", 0.2256, 0.7008, 0.7623], ["Si", 0.7001, 0.6848, 0.9515], ["O", 0.5676, 0.0085, 0.629], ["O", 0.6439, 0.5464, 0.622], ["O", 0.1701, 0.1714, 0.9249], ["O", 0.9298, 0.8058, 0.8626], ["O", 0.3303, 0.7058, 0.9611], ["O", 0.6066, 0.9257, 0.9225], ["O", 0.8512, 0.2988, 0.8152], ["O", 0.695, 0.4441, 0.9064], ["Si", 0.3176, 0.618, 0.6826], ["Si", 0.5793, 0.7956, 0.8168], ["N", 0.6144, 0.3275, 0.9538], ["O", 0.1837, 0.3083, 0.9636], ["Si", 0.9761, 0.2231, 0.6528], ["O", 0.5458, 0.0, 0.8819], ["O", 0.8198, 0.8274, 0.6695], ["O", 0.3282, 0.3785, 0.8477], ["O", 0.883, 0.019, 0.9325], ["O", 0.4517, 0.7365, 0.7941], ["Si", 0.2157, 0.9574, 0.6502], ["B", 0.0112, 0.8559, 0.787], ["Si", 0.0221, 0.841, 0.9487], ["N", 0.4366, 0.7786, 0.6697], ["B", 0.5044, 0.9279, 0.9066], ["O", 0.1386, 0.9913, 0.6746], ["O", 0.2206, 0.713, 0.8639], ["O", 0.7744, 0.4784, 0.7119], ["B", 0.5768, 0.8603, 0.6794], ["O", 0.0873, 0.4486, 0.8476], ["O", 0.941, 0.9623, 0.6302], ["O", 0.4695, 0.3239, 0.7755]]}, "structure_after_r2scan": {"lattice_angstrom": [[9.567, 5.524, 0.0], [-9.567, 5.524, 0.0], [0.0, 0.0, 47.315]], "sites_fractional": [["Ga", 0.9968, 0.4988, 0.5931], ["Ga", 0.1627, 0.8256, 0.5931], ["Ga", 0.9913, 0.9894, 0.5932], ["Ga", 0.1598, 0.3263, 0.5942], ["Ga", 0.3328, 0.6767, 0.5934], ["Ga", 0.3289, 0.1571, 0.5923], ["Ga", 0.5098, 0.5033, 0.5927], ["Ga", 0.6693, 0.8341, 0.5915], ["Ga", 0.5036, 0.9943, 0.593], ["Ga", 0.658, 0.3247, 0.5949], ["Ga", 0.8172, 0.6563, 0.591], ["Ga", 0.8313, 0.1647, 0.5917], ["N", 0.1613, 0.6615, 0.5784], ["N", 0.3347, 0.9948, 0.5798], ["N", 0.1631, 0.1594, 0.5807], ["N", 0.3335, 0.5006, 0.584], ["N", 0.5032, 0.8312, 0.5782], ["N", 0.4931, 0.3279, 0.5801], ["N", 0.6629, 0.6686, 0.5762], ["N", 0.8331, 0.0023, 0.5781], ["N", 0.6668, 0.1669, 0.5791], ["N", 0.8248, 0.4923, 0.5807], ["N", 0.9894, 0.8226, 0.5789], ["N", 0.9977, 0.3323, 0.5795], ["Ga", 0.1658, 0.6663, 0.5379], ["Ga", 0.3339, 0.999, 0.5384], ["Ga", 0.1659, 0.1653, 0.5387], ["Ga", 0.3337, 0.5008, 0.5395], ["Ga", 0.501, 0.8334, 0.5377], ["Ga", 0.4995, 0.3325, 0.5384], ["Ga", 0.6667, 0.6678, 0.5365], ["Ga", 0.8332, 0.0003, 0.5377], ["Ga", 0.6669, 0.167, 0.5382], ["Ga", 0.8322, 0.4987, 0.5386], ["Ga", 0.9983, 0.8319, 0.5381], ["Ga", 0.9994, 0.3333, 0.5382], ["N", 0.0, 0.5, 0.5246], ["N", 0.1667, 0.8333, 0.5246], ["N", 0.0, 0.0, 0.5246], ["N", 0.1667, 0.3333, 0.5246], ["N", 0.3333, 0.6667, 0.5246], ["N", 0.3333, 0.1667, 0.5246], ["N", 0.5, 0.5, 0.5246], ["N", 0.6667, 0.8333, 0.5246], ["N", 0.5, 0.0, 0.5246], ["N", 0.6667, 0.3333, 0.5246], ["N", 0.8333, 0.6667, 0.5246], ["N", 0.8333, 0.1667, 0.5246], ["Ga", 0.0, 0.5, 0.4832], ["Ga", 0.1667, 0.8333, 0.4832], ["Ga", 0.0, 0.0, 0.4832], ["Ga", 0.1667, 0.3333, 0.4832], ["Ga", 0.3333, 0.6667, 0.4832], ["Ga", 0.3333, 0.1667, 0.4832], ["Ga", 0.5, 0.5, 0.4832], ["Ga", 0.6667, 0.8333, 0.4832], ["Ga", 0.5, 0.0, 0.4832], ["Ga", 0.6667, 0.3333, 0.4832], ["Ga", 0.8333, 0.6667, 0.4832], ["Ga", 0.8333, 0.1667, 0.4832], ["N", 0.1667, 0.6667, 0.4697], ["N", 0.3333, 1.0, 0.4697], ["N", 0.1667, 0.1667, 0.4697], ["N", 0.3333, 0.5, 0.4697], ["N", 0.5, 0.8333, 0.4697], ["N", 0.5, 0.3333, 0.4697], ["N", 0.6667, 0.6667, 0.4697], ["N", 0.8333, 1.0, 0.4697], ["N", 0.6667, 0.1667, 0.4697], ["N", 0.8333, 0.5, 0.4697], ["N", 0.0, 0.8333, 0.4697], ["N", 1.0, 0.3333, 0.4697], ["Ga", 0.1667, 0.6667, 0.4283], ["Ga", 0.3333, 1.0, 0.4283], ["Ga", 0.1667, 0.1667, 0.4283], ["Ga", 0.3333, 0.5, 0.4283], ["Ga", 0.5, 0.8333, 0.4283], ["Ga", 0.5, 0.3333, 0.4283], ["Ga", 0.6667, 0.6667, 0.4283], ["Ga", 0.8333, 1.0, 0.4283], ["Ga", 0.6667, 0.1667, 0.4283], ["Ga", 0.8333, 0.5, 0.4283], ["Ga", 0.0, 0.8333, 0.4283], ["Ga", 1.0, 0.3333, 0.4283], ["N", 0.0, 0.5, 0.4148], ["N", 0.1667, 0.8333, 0.4148], ["N", 0.0, 0.0, 0.4148], ["N", 0.1667, 0.3333, 0.4148], ["N", 0.3333, 0.6667, 0.4148], ["N", 0.3333, 0.1667, 0.4148], ["N", 0.5, 0.5, 0.4148], ["N", 0.6667, 0.8333, 0.4148], ["N", 0.5, 0.0, 0.4148], ["N", 0.6667, 0.3333, 0.4148], ["N", 0.8333, 0.6667, 0.4148], ["N", 0.8333, 0.1667, 0.4148], ["Ga", 0.0, 0.5, 0.3734], ["Ga", 0.1667, 0.8333, 0.3734], ["Ga", 0.0, 0.0, 0.3734], ["Ga", 0.1667, 0.3333, 0.3734], ["Ga", 0.3333, 0.6667, 0.3734], ["Ga", 0.3333, 0.1667, 0.3734], ["Ga", 0.5, 0.5, 0.3734], ["Ga", 0.6667, 0.8333, 0.3734], ["Ga", 0.5, 0.0, 0.3734], ["Ga", 0.6667, 0.3333, 0.3734], ["Ga", 0.8333, 0.6667, 0.3734], ["Ga", 0.8333, 0.1667, 0.3734], ["N", 0.1667, 0.6667, 0.3599], ["N", 0.3333, 1.0, 0.3599], ["N", 0.1667, 0.1667, 0.3599], ["N", 0.3333, 0.5, 0.3599], ["N", 0.5, 0.8333, 0.3599], ["N", 0.5, 0.3333, 0.3599], ["N", 0.6667, 0.6667, 0.3599], ["N", 0.8333, 1.0, 0.3599], ["N", 0.6667, 0.1667, 0.3599], ["N", 0.8333, 0.5, 0.3599], ["N", 0.0, 0.8333, 0.3599], ["N", 1.0, 0.3333, 0.3599], ["H", 0.3333, 1.0, 0.3383], ["H", 0.1667, 0.1667, 0.3383], ["H", 0.3333, 0.5, 0.3383], ["H", 0.5, 0.8333, 0.3383], ["H", 0.6667, 0.6667, 0.3383], ["H", 0.6667, 0.1667, 0.3383], ["H", 0.8333, 0.5, 0.3383], ["H", 0.0, 0.8333, 0.3383], ["H", 1.0, 0.3333, 0.3383], ["Ga", 0.0048, 0.497, 0.9957], ["Ga", 0.1694, 0.8351, 0.0018], ["Ga", 0.0089, 0.0005, 0.0021], ["Ga", 0.1708, 0.3356, 0.0012], ["Ga", 0.3359, 0.6728, 0.9985], ["Ga", 0.3352, 0.1723, 0.0012], ["Ga", 0.5095, 0.511, 0.0024], ["Ga", 0.6724, 0.8368, 0.0036], ["Ga", 0.5018, 0.0056, 0.9998], ["Ga", 0.6617, 0.334, 0.994], ["Ga", 0.8418, 0.6712, 0.0002], ["Ga", 0.8282, 0.164, 0.0007], ["N", 0.1656, 0.6651, 0.0128], ["N", 0.3323, 0.0044, 0.0142], ["N", 0.1708, 0.1702, 0.0151], ["N", 0.3377, 0.5078, 0.013], ["N", 0.5045, 0.8384, 0.0134], ["N", 0.5038, 0.3387, 0.0132], ["N", 0.6782, 0.6749, 0.0161], ["N", 0.8416, 0.0035, 0.0141], ["N", 0.6646, 0.1737, 0.0131], ["N", 0.8349, 0.4968, 0.0099], ["N", 0.0052, 0.8323, 0.0156], ["N", 0.9995, 0.3314, 0.0124], ["Ga", 0.1656, 0.6655, 0.0542], ["Ga", 0.3329, 0.0007, 0.0552], ["Ga", 0.1676, 0.1672, 0.0556], ["Ga", 0.334, 0.5017, 0.0546], ["Ga", 0.4998, 0.8339, 0.0548], ["Ga", 0.5018, 0.3338, 0.0544], ["Ga", 0.6688, 0.6678, 0.0562], ["Ga", 0.8351, 0.0011, 0.0553], ["Ga", 0.6657, 0.1685, 0.0542], ["Ga", 0.8331, 0.4982, 0.0528], ["Ga", 0.0002, 0.8325, 0.0558], ["Ga", 0.9996, 0.3335, 0.0541], ["N", 0.0, 0.5, 0.0684], ["N", 0.1667, 0.8333, 0.0684], ["N", 0.0, 0.0, 0.0684], ["N", 0.1667, 0.3333, 0.0684], ["N", 0.3333, 0.6667, 0.0684], ["N", 0.3333, 0.1667, 0.0684], ["N", 0.5, 0.5, 0.0684], ["N", 0.6667, 0.8333, 0.0684], ["N", 0.5, 0.0, 0.0684], ["N", 0.6667, 0.3333, 0.0684], ["N", 0.8333, 0.6667, 0.0684], ["N", 0.8333, 0.1667, 0.0684], ["Ga", 0.0, 0.5, 0.1098], ["Ga", 0.1667, 0.8333, 0.1098], ["Ga", 0.0, 0.0, 0.1098], ["Ga", 0.1667, 0.3333, 0.1098], ["Ga", 0.3333, 0.6667, 0.1098], ["Ga", 0.3333, 0.1667, 0.1098], ["Ga", 0.5, 0.5, 0.1098], ["Ga", 0.6667, 0.8333, 0.1098], ["Ga", 0.5, 0.0, 0.1098], ["Ga", 0.6667, 0.3333, 0.1098], ["Ga", 0.8333, 0.6667, 0.1098], ["Ga", 0.8333, 0.1667, 0.1098], ["N", 0.1667, 0.6667, 0.1233], ["N", 0.3333, 1.0, 0.1233], ["N", 0.1667, 0.1667, 0.1233], ["N", 0.3333, 0.5, 0.1233], ["N", 0.5, 0.8333, 0.1233], ["N", 0.5, 0.3333, 0.1233], ["N", 0.6667, 0.6667, 0.1233], ["N", 0.8333, 1.0, 0.1233], ["N", 0.6667, 0.1667, 0.1233], ["N", 0.8333, 0.5, 0.1233], ["N", 0.0, 0.8333, 0.1233], ["N", 1.0, 0.3333, 0.1233], ["Ga", 0.1667, 0.6667, 0.1647], ["Ga", 0.3333, 1.0, 0.1647], ["Ga", 0.1667, 0.1667, 0.1647], ["Ga", 0.3333, 0.5, 0.1647], ["Ga", 0.5, 0.8333, 0.1647], ["Ga", 0.5, 0.3333, 0.1647], ["Ga", 0.6667, 0.6667, 0.1647], ["Ga", 0.8333, 1.0, 0.1647], ["Ga", 0.6667, 0.1667, 0.1647], ["Ga", 0.8333, 0.5, 0.1647], ["Ga", 0.0, 0.8333, 0.1647], ["Ga", 1.0, 0.3333, 0.1647], ["N", 0.0, 0.5, 0.1782], ["N", 0.1667, 0.8333, 0.1782], ["N", 0.0, 0.0, 0.1782], ["N", 0.1667, 0.3333, 0.1782], ["N", 0.3333, 0.6667, 0.1782], ["N", 0.3333, 0.1667, 0.1782], ["N", 0.5, 0.5, 0.1782], ["N", 0.6667, 0.8333, 0.1782], ["N", 0.5, 0.0, 0.1782], ["N", 0.6667, 0.3333, 0.1782], ["N", 0.8333, 0.6667, 0.1782], ["N", 0.8333, 0.1667, 0.1782], ["Ga", 0.0, 0.5, 0.2196], ["Ga", 0.1667, 0.8333, 0.2196], ["Ga", 0.0, 0.0, 0.2196], ["Ga", 0.1667, 0.3333, 0.2196], ["Ga", 0.3333, 0.6667, 0.2196], ["Ga", 0.3333, 0.1667, 0.2196], ["Ga", 0.5, 0.5, 0.2196], ["Ga", 0.6667, 0.8333, 0.2196], ["Ga", 0.5, 0.0, 0.2196], ["Ga", 0.6667, 0.3333, 0.2196], ["Ga", 0.8333, 0.6667, 0.2196], ["Ga", 0.8333, 0.1667, 0.2196], ["N", 0.1667, 0.6667, 0.2331], ["N", 0.3333, 1.0, 0.2331], ["N", 0.1667, 0.1667, 0.2331], ["N", 0.3333, 0.5, 0.2331], ["N", 0.5, 0.8333, 0.2331], ["N", 0.5, 0.3333, 0.2331], ["N", 0.6667, 0.6667, 0.2331], ["N", 0.8333, 1.0, 0.2331], ["N", 0.6667, 0.1667, 0.2331], ["N", 0.8333, 0.5, 0.2331], ["N", 0.0, 0.8333, 0.2331], ["N", 1.0, 0.3333, 0.2331], ["H", 0.3333, 1.0, 0.2546], ["H", 0.1667, 0.1667, 0.2546], ["H", 0.3333, 0.5, 0.2546], ["H", 0.5, 0.8333, 0.2546], ["H", 0.6667, 0.6667, 0.2546], ["H", 0.6667, 0.1667, 0.2546], ["H", 0.8333, 0.5, 0.2546], ["H", 0.0, 0.8333, 0.2546], ["H", 1.0, 0.3333, 0.2546], ["O", 0.1914, 0.0005, 0.8728], ["B", 0.6132, 0.4997, 0.6489], ["O", 0.5649, 0.4266, 0.8259], ["O", 0.1078, 0.2861, 0.6311], ["Si", 0.4189, 0.3153, 0.8399], ["O", 0.4208, 0.4808, 0.736], ["Si", 0.7337, 0.9835, 0.9443], ["B", 0.1572, 0.3514, 0.7778], ["B", 0.4655, 0.1569, 0.7119], ["O", 0.6792, 0.0023, 0.6715], ["O", 0.1791, 0.4747, 0.7677], ["O", 0.6005, 0.6826, 0.8261], ["O", 0.9967, 0.5113, 0.6311], ["O", 0.6952, 0.8258, 0.6295], ["B", 0.7504, 0.5725, 0.6964], ["O", 0.7524, 0.6835, 0.7085], ["B", 0.5124, 0.2629, 0.7596], ["O", 0.3139, 0.5555, 0.8793], ["O", 0.8238, 0.3618, 0.9267], ["B", 0.7135, 0.3832, 0.9292], ["O", 0.0813, 0.5363, 0.9019], ["O", 0.356, 0.9585, 0.8438], ["O", 0.0076, 0.2876, 0.9154], ["O", 0.6731, 0.6013, 0.781], ["Si", 0.0804, 0.0941, 0.7559], ["O", 0.4565, 0.3845, 0.9249], ["Si", 0.1741, 0.5676, 0.8733], ["Si", 0.0168, 0.1476, 0.9141], ["B", 0.3706, 0.3884, 0.6742], ["O", 0.5118, 0.5213, 0.8781], ["O", 0.7207, 0.8088, 0.7567], ["Si", 0.3678, 0.3295, 0.7495], ["B", 0.3724, 0.8358, 0.6499], ["O", 0.0932, 0.3062, 0.8035], ["Si", 0.0354, 0.9376, 0.884], ["B", 0.4818, 0.3186, 0.9466], ["N", 0.2998, 0.6074, 0.7184], ["O", 0.5053, 0.0644, 0.7218], ["O", 0.087, 0.0685, 0.7223], ["N", 0.0237, 0.5305, 0.7312], ["Si", 0.1816, 0.583, 0.744], ["O", 0.0254, 0.8682, 0.9149], ["O", 0.677, 0.0262, 0.7534], ["B", 0.6851, 0.0519, 0.6451], ["O", 0.1826, 0.5859, 0.6639], ["O", 0.1137, 0.9907, 0.7745], ["Si", 0.6616, 0.5838, 0.8152], ["O", 0.8247, 0.148, 0.6343], ["O", 0.351, 0.2299, 0.9609], ["O", 0.1601, 0.82, 0.9578], ["Si", 0.3432, 0.8067, 0.7864], ["Si", 0.7627, 0.9624, 0.7687], ["B", 0.5847, 0.0021, 0.856], ["B", 0.7663, 0.7262, 0.7691], ["O", 0.57, 0.5657, 0.9665], ["O", 0.3679, 0.8733, 0.9154], ["Si", 0.9908, 0.4193, 0.9265], ["O", 0.7254, 0.9384, 0.8023], ["O", 0.8997, 0.1885, 0.8463], ["B", 0.2728, 0.8153, 0.841], ["O", 0.2661, 0.2636, 0.6854], ["Si", 0.5556, 0.0657, 0.7545], ["N", 0.43, 0.2291, 0.733], ["B", 0.2318, 0.2421, 0.9494], ["O", 0.666, 0.6677, 0.9182], ["O", 0.9272, 0.0689, 0.7643], ["O", 0.4337, 0.9682, 0.7765], ["O", 0.9941, 0.1335, 0.6772], ["O", 0.6123, 0.2773, 0.6326], ["O", 0.0014, 0.0646, 0.8848], ["Si", 0.3262, 0.8446, 0.9488], ["O", 0.9833, 0.3608, 0.6683], ["O", 0.8163, 0.6458, 0.8281], ["O", 0.7475, 0.0992, 0.966], ["N", 0.2005, 0.2652, 0.7615], ["O", 0.6949, 0.8358, 0.9624], ["O", 0.4751, 0.1795, 0.683], ["B", 0.0533, 0.4875, 0.6542], ["O", 0.038, 0.4782, 0.9582], ["N", 0.3866, 0.5153, 0.6851], ["O", 0.6074, 0.2237, 0.766], ["O", 0.0676, 0.9898, 0.9664], ["B", 0.908, 0.5126, 0.7224], ["O", 0.7113, 0.5365, 0.6692], ["O", 0.1175, 0.8604, 0.6277], ["Si", 0.003, 0.3303, 0.8274], ["N", 0.4672, 0.3881, 0.6536], ["Si", 0.1216, 0.1172, 0.69], ["O", 0.3291, 0.7852, 0.6231], ["B", 0.7907, 0.2008, 0.834], ["O", 0.4427, 0.2283, 0.8661], ["B", 0.3815, 0.4912, 0.8686], ["Si", 0.3215, 0.0792, 0.8521], ["B", 0.8226, 0.8784, 0.6425], ["B", 0.736, 0.7778, 0.6916], ["O", 0.2435, 0.7677, 0.8139], ["B", 0.3706, 0.5286, 0.7155], ["Si", 0.5833, 0.5072, 0.9062], ["O", 0.6305, 0.8023, 0.6977], ["O", 0.552, 0.8728, 0.8457], ["Si", 0.4791, 0.239, 0.652], ["O", 0.3099, 0.1653, 0.8245], ["O", 0.3229, 0.9141, 0.6628], ["O", 0.9063, 0.7748, 0.7721], ["O", 0.6538, 0.1197, 0.8394], ["N", 0.8627, 0.7169, 0.9604], ["O", 0.0192, 0.8657, 0.8169], ["O", 0.4362, 0.9878, 0.964], ["B", 0.9209, 0.7744, 0.8359], ["O", 0.3328, 0.1212, 0.6343], ["O", 0.24, 0.729, 0.7607], ["Si", 0.7022, 0.6921, 0.9513], ["O", 0.5716, 0.0116, 0.6294], ["O", 0.6521, 0.5507, 0.6221], ["O", 0.1714, 0.1789, 0.9247], ["O", 0.9284, 0.8132, 0.8634], ["O", 0.3305, 0.712, 0.9612], ["O", 0.605, 0.9307, 0.9232], ["O", 0.8535, 0.3154, 0.8157], ["O", 0.6949, 0.4524, 0.9065], ["Si", 0.3211, 0.6269, 0.6823], ["Si", 0.584, 0.8137, 0.817], ["N", 0.6155, 0.3333, 0.9536], ["O", 0.1864, 0.3146, 0.9638], ["Si", 0.9808, 0.2287, 0.6531], ["O", 0.5503, 0.014, 0.8829], ["O", 0.8267, 0.835, 0.6697], ["O", 0.3275, 0.3913, 0.8479], ["O", 0.8835, 0.027, 0.9314], ["O", 0.4562, 0.7587, 0.7945], ["Si", 0.2197, 0.9643, 0.6506], ["B", 0.0132, 0.8742, 0.788], ["Si", 0.0235, 0.8486, 0.9486], ["N", 0.4426, 0.7864, 0.669], ["B", 0.506, 0.9376, 0.907], ["O", 0.1436, 0.9978, 0.6754], ["O", 0.2238, 0.7272, 0.8635], ["O", 0.7893, 0.49, 0.7117], ["B", 0.582, 0.8658, 0.6792], ["O", 0.0922, 0.4641, 0.8471], ["O", 0.9464, 0.9703, 0.6304], ["O", 0.4727, 0.3408, 0.7754]]}, "definitions": "The barrier for holes is the channel's valence edge less the insulator's, and that for electrons is the insulator's conduction edge less the channel's. By our own rule, the glass's valence edge passes over one filled level for every 20 anions, which in oxides usually puts it 0.2 to 0.7 eV under the highest, and with nitrogen can put it further. Its conduction edge passes over up to as many empty levels that are spread over fewer than ten atoms.", "notes_on_the_results": {"known_limit": "Against 12 measured cases on GaN and SiC, ten of this method's conduction edges were within about 0.8 eV, as often high as low. MgO's was about 3 eV too low, and that of an oxide of Al and Ti 1.5 eV too high. So a change in the barrier for electrons between insulators was no better than predicting none. "}, "run_times": ["r²SCAN and HSE06 on the channel's crystal (4 atoms): 11 s on 16 vCPUs (Intel Xeon).", "melt, quench and vibrations of the glass with PET-MAD, 6 runs (128 atoms): 2,780 to 3,045 s each on 4 vCPUs (AMD EPYC).", "r²SCAN relaxation of the glass in the DFT code, 6 runs (128 atoms): 94 to 428 s each on 16 vCPUs (AMD EPYC, Intel Xeon).", "levels of the glass in the DFT code, once with HSE06 and twice with dielectric-dependent PBE0, 6 runs (128 atoms): 265 to 539 s each on 16 vCPUs (AMD EPYC, Intel Xeon).", "melt and quench of the insulator on the channel with PET-MAD, 10 runs (310 atoms): 1,288 to 3,826 s each on 16 vCPUs (AMD EPYC).", "r²SCAN relaxation of the stack in the DFT code, 10 runs (400 atoms): 438 to 1,056 s each on 16 vCPUs (AMD EPYC, Intel Xeon)."]}